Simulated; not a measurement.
{"formula": "AuCrO2", "space_group": "R-3m", "property": "magnetocrystalline anisotropy and orbital moments", "method": {"name": "r²SCAN with spin–orbit coupling, in the projected form, by second variation", "program": "dft", "known_error": "On insulators with first-row d³ or high-spin d⁵ ions in our tests, it missed the measured anisotropy by up to 0.35 meV per magnetic atom. On eight of those in the DFT code, second variation missed by up to 0.13 meV, which was half of that crystal's measured value, and gave the wrong sign for one with a tiny anisotropy. r²SCAN has no unique form for spins that can tilt. On 60 random magnets with small cells, in the DFT code but with older PAW data and coarser k-meshes, the spin–orbit part in its multicollinear form, which we trust less, differed from the projected form's by a median of 21%, and had the other sign for 6. In the projected form, second variation came within 10% of self-consistent runs for 56 of the 58 of those that had both."}, "notes": ["Spin–orbit coupling is added to the collinear state by second variation. In r²SCAN the spin moments within atomic spheres are Cr ±2.45 μB. This calculation leaves out the U, so its moments and gap differ from the ground state's. Without spin–orbit coupling, and on a rough k-mesh, the gap is about 1.5 eV.", "The anisotropy is for 0 K, and includes the dipolar energy. We haven't tested the orbital moments against measurements.", "The remaining notes are on the crystal's structure and ground state.", "In our tests on oxides, the gap in r²SCAN with a U missed measured ones by 0.5 eV on average, and was about as often too wide as too narrow.", "With spin–orbit coupling a gap in r²SCAN+U is usually too narrow, so it needn't be nearer the real one than the gap without.", "r²SCAN+U can choose the wrong magnetic order, or give one to a crystal that really has none."], "caution": "Some of these results are doubtful; see the notes after them.", "structure": {"cell": {"a": 3.019, "c": 18.325}, "sites": [["Au", "3a", 0, 0, 0], ["Cr", "3b", 0, 0, 0.5], ["O", "6c", 0, 0, 0.1133]], "relaxed_in": "r²SCAN+U (U = 1 eV on Cr)", "starting_structure": "a calculated one from the Open Quantum Materials Database"}, "values": {"anisotropy_constant_MJ_per_m3": -0.43, "anisotropy_energy_meV_per_magnetic_atom": -0.13, "easy_plane_at_right_angles_to": "c", "direction_is_clear_of_the_known_error": false, "orbital_moments_μB": {"spins along c": {"Cr": -0.018}, "spins along a": {"Cr": -0.023}}}, "ground_state": {"method": "r²SCAN+U", "program": "dft", "energy_above_hull_meV_per_atom": 0, "magnetic_order": "antiferromagnetic"}, "notes_on_the_results": {"notes": ["In the calculated order, spins are parallel out to 6.04 Å, and opposed in all of the Cr–Cr pairs at 6.35 Å and in all at 7.03 Å. The real crystal's pattern can be another.", "The spins come out lying in the plane at right angles to c. Along c they cost 0.130 meV per magnetic atom more, so K = −0.43 MJ/m³. In our tests on insulators semilocal functionals have missed by as much as this K, so which direction is easiest is in some doubt.", "In meV per magnetic atom, the energy along a less that along c is made of +0.008 from spin–orbit coupling in second variation and −0.137 from the dipolar fields between the atoms (without a sample's shape). Half the change in each element's spin–orbit energy is Au −0.039, Cr +0.044, O +0.000. That splits what two elements cause together equally between them, and would add up to the first part if second order were exact.", "Orbital moments are means over a site's atoms, projected on orthogonalised (Löwdin) atomic orbitals, in second variation, and positive where parallel to the atom's spin.", "The elements' parts nearly cancel, so second variation may be far off a self-consistent result.", "The dipolar part is summed over the spin density of the run without spin–orbit coupling. It leaves out each atom's field on itself, taking an atom to be all the points that lie nearest to it. With touching spheres as the atoms, it would be −0.129 meV per magnetic atom, in place of −0.137.", "In its projected form, r²SCAN sees the spin density only along the direction that is being tested, so a tilt of the spins away from that direction has no exchange field.", "By the DFT code's own check, second variation's spin–orbit part may be off even in sign, through terms of higher order in the coupling or too coarse a k-mesh.", "The finest k-mesh has 968 points, with a smearing of 0.05 eV. The directions are compared by their free energies at that smearing. The PAW data and the cutoff, of 594 eV, are the defaults of the DFT code."]}, "run_times": {"this_property": ["r²SCAN single point (8 atoms, 121 k-points, spin-polarised): 11 s on 4 vCPUs (Intel Xeon).", "NumPy and SciPy, dipolar sum over the spin density: 5 s on 4 vCPUs (Intel Xeon).", "r²SCAN single point with force-theorem magnetic anisotropy, continued from the converged state, 2 runs (8 atoms, 121 k-points, spin-polarised): 26 s and 69 s (968-point k-mesh for the non-self-consistent bands) on 4 vCPUs (Intel Xeon).", "Together these used 7.4 vCPU-minutes."]}}